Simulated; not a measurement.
{"formula": "Ni2Zr3B2N3", "space_group": "I4/mmm", "property": "Bader charges", "method": {"name": "r²SCAN, with Bader's analysis of the density", "program": "our DFT code", "known_error": "In our tests on over 100 crystals, our DFT code's and VASP's mean charges of an element differed by 0.01 e in the median, and by about 0.3 e at most, in perchlorates, where our DFT code's match a calculation with all the electrons."}, "notes": ["Sites are numbered by element in the order of the structure's list, and are given only where an element's atoms differ by 0.05 e or more.", "A Bader charge is not an oxidation state: in a salt it's usually smaller, and in an alloy it also counts how the atoms share the space.", "Our own script averages the atoms' charges, and gives any maximum of the density on a bond between two like atoms of a non-metal or metalloid to those atoms.", "Electrons between the atoms, as in an electride, count as an atom's unless the density has a maximum there."], "caution": "The crystal's structure or ground state is in some doubt; see the notes after the results.", "values": {"mean_charges_e": {"Ni": -0.24, "Zr": 2.03, "B": 0.28, "N": -2.05}, "charges_of_unlike_sites_e": {"Zr1": 2.19, "Zr2": 1.95, "N1": -1.9, "N2": -2.13}, "mean_basin_volumes_Å3": {"Ni": 10.3, "Zr": 11.6, "B": 6.3, "N": 12.8}}, "structure": {"cell": {"a": 3.315, "c": 19.348}, "sites": [["Ni", "4d", 0, 0.5, 0.25], ["Zr", "2a", 0, 0, 0], ["Zr", "4e", 0, 0, 0.3721], ["B", "4e", 0, 0, 0.1875], ["N", "2b", 0, 0, 0.5], ["N", "4e", 0, 0, 0.1104]], "relaxed_in": "r²SCAN", "starting_structure": "a calculated one from the Alexandria database"}, "ground_state": {"method": "r²SCAN", "program": "our DFT code", "energy_above_hull_meV_per_atom": 51, "magnetic_order": "antiferromagnetic"}, "notes_on_the_results": {"notes": ["The remaining notes are on the crystal's structure and ground state.", "DFT often gives a metal weak moments that the real one lacks, so this one's may not be real."]}, "run_times": {"this_property": ["Our DFT code, r²SCAN single point with Bader charges (20 atoms, 512 k-points, spin-polarised): 64 s on 16 vCPUs (Intel Xeon)."]}}